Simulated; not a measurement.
{"formula": "KHgSb", "space_group": "P6_3/mmc", "property": "orbital make-up of the electronic states", "method": {"name": "r²SCAN+rVV10, with Löwdin's projections of the states", "program": "our DFT code", "known_error": "In our tests on 61 crystals, our DFT code and VASP agreed within 0.05 eV on a centre and 1 point on a share nine times in ten, but another choice of orbitals often changes a share by 10 to 60% of itself, and typically moves a centre by 0.1 eV, or by 0.3 for an early metal's d and 0.7 for a metal's p."}, "notes": ["Our DFT code projects the states on free atoms' orbitals, made orthogonal by Löwdin's method, and our own script averages over energy, so counts and shares are approximate.", "A shell's centre is the mean energy of the middle 80% of its filled states, over all its element's atoms, and its marks are the means around their 10% and 90% points. Its count includes its share of the bonds, so a formally empty shell has one too.", "Energies are from the Fermi level, and states are counted down to −17 eV. A shell may have gaps between its marks, so its centre is a mean and needn't be a level. Weight in a distant band can pull a mark far out, and the centre too.", "Densities of states are of both spins, and are converged to about 5%, except beside narrow peaks and in dips. Those at the Fermi level are averaged over about 0.1 eV, so beside a steep edge they take in its tail.", "The empty d shell of K isn't projected on, though those of Ca, Sr and Ba are. So the other atoms' figures take in part of that weight, and can read up to about a fifth higher than they would beside one of those three.", "The rest of the states lies in shells that aren't named, such as most elements' outer s, or in no orbital, as between the atoms. Most metals' empty p shells aren't projected on, so their neighbours' counts and shares take in part of that weight.", "These states are calculated without spin–orbit coupling, which would split Hg 5d and Sb 5p.", "The remaining notes are on the crystal's structure and ground state.", "The ground state's two gaps alone don't show whether spin–orbit coupling has inverted the bands."], "caution": "The crystal's structure or ground state is in some doubt; see the notes after the results.", "structure": {"cell": {"a": 4.823, "c": 9.941}, "sites": [["K", "2a", 0, 0, 0], ["Hg", "2c", "1/3", "2/3", 0.25], ["Sb", "2d", "1/3", "2/3", 0.75]], "relaxed_in": "r²SCAN+rVV10", "starting_structure": "a calculated one from the Materials Project"}, "values": {"filled_shells": {"K 3p": {"electrons_per_atom": 6.0, "centre_eV": -14.62, "lower_mark_eV": -14.7, "upper_mark_eV": -14.6}, "Hg 5d": {"electrons_per_atom": 9.9, "centre_eV": -7.54, "lower_mark_eV": -8.1, "upper_mark_eV": -7.0}, "Sb 5s": {"electrons_per_atom": 1.8, "centre_eV": -9.06, "lower_mark_eV": -10.2, "upper_mark_eV": -4.7}, "Sb 5p": {"electrons_per_atom": 4.4, "centre_eV": -1.93, "lower_mark_eV": -5.8, "upper_mark_eV": -0.7}}, "states_at_the_fermi_level_per_eV_per_atom": 0.03, "mean_states_per_eV_per_atom_in_ranges_from_the_fermi_level": {"−1.5 to 0 eV": 0.52, "−0.3 to 0 eV": 0.091, "0 to 0.3 eV": 0.013, "0 to 1.5 eV": 0.11}, "shares_at_the_fermi_level_percent": {"Sb 5p": 82, "Hg 5d": 7, "the rest": 11}, "states_at_the_fermi_level_per_eV_per_atom_of_its_element": {"Hg 5d": 0.006, "Sb 5s": 0.0, "Sb 5p": 0.074}}, "ground_state": {"method": "r²SCAN+rVV10", "program": "our DFT code", "energy_above_hull_meV_per_atom": 0, "magnetic_order": "none"}, "notes_on_the_results": {"notes": ["Within 1.5 eV of the Fermi level the density of states, per eV and atom and averaged over about 0.1 eV, is highest (1.01) at −0.70 eV. It stays above half of that from −2.03 to −0.58 eV, which reaches beyond those 1.5 eV. Within 1.5 eV of the Fermi level it is lowest (0.010) at +0.10 eV.", "The remaining notes are on the crystal's structure and ground state.", "The ground state's bands, in r²SCAN+rVV10, touch or overlap only slightly, and that functional can close a real gap."]}, "run_times": {"this_property": ["Our DFT code, r²SCAN+rVV10 single point with density of states (6 atoms, 324 k-points, 1,792-point k-mesh for the density of states): 9 s on 16 vCPUs (AMD EPYC)."]}}